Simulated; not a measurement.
{"formula": "ZnS", "space_group": "P6_3mc", "property": "point defect", "of": {"defect": "In on Zn's site", "site": ["Zn", "2b", "1/3", "2/3", 0.75]}, "method": {"name": "r²SCAN supercell at one k-point, searched from several starting structures in PBEsol, corrected for its size, and set against HSE06's band edges", "program": "VASP 6.6.1, with our DFT code for the band edges and the permittivity, and pydefect 0.10.1 for the correction", "known_error": "Twenty donors' levels were 0.15 eV from measured ones on average, but the seven deeper than 0.1 eV were 0.4 off and the worst 1.4; formation energies were 0.5 eV off for Schottky and Frenkel pairs, nearly all in halides, and a like calculation of neutral oxygen vacancies was 0.8 eV off."}, "notes": ["The remaining notes are on the crystal's structure and ground state.", "The gap in r²SCAN is typically 20 to 30% too narrow, by our tests."], "caution": "Some of these results are doubtful; see the notes after them.", "values": {"host_band_gap_eV": 3.39, "stable_charges": [1, 0], "further_charges_may_be_stable": true, "transition_levels": [{"charges": "+1/0", "above_valence_band_eV": null, "below_conduction_band_eV": null}], "formation_energy_with_fermi_level_at_valence_band_top_eV": {"+1": -1.52, "0": null, "-1": 4.64}, "formation_energy_with_fermi_level_in_mid_gap_eV": 0.18, "growth_for_these_energies": {"favours_the_defect": "most", "chemical_potentials_from_elements_at_0_K_eV": {"In": 0.0, "Zn": -0.56}, "in_equilibrium_with": ["solid InS from the Materials Project"]}, "unpaired_electrons": {"+1": 0, "0": 1}}, "structure": {"cell": {"a": 3.81, "c": 24.913}, "sites": [["Zn", "2a", 0, 0, 0], ["Zn", "2b", "1/3", "2/3", 0.1249], ["Zn", "2b", "1/3", "2/3", 0.3751], ["Zn", "2b", "1/3", "2/3", 0.75], ["S", "2a", 0, 0, 0.0937], ["S", "2b", "1/3", "2/3", 0.2186], ["S", "2b", "1/3", "2/3", 0.4688], ["S", "2b", "1/3", "2/3", 0.8438]], "relaxed_in": "r²SCAN", "starting_structure": "a measured one from the Crystallography Open Database"}, "ground_state": {"method": "r²SCAN", "program": "our DFT code", "energy_above_hull_meV_per_atom": 0, "magnetic_order": "none"}, "notes_on_the_results": {"notes": ["Charges from +1 to −1 were calculated, in a supercell of 112 atoms whose images lie 10.1 Å apart. There, at one mean-value k-point, away from Γ, VASP relaxed twelve defect structures with PBEsol, and then, with r²SCAN, the best at each charge that the defect held. A relaxation stops, often at its first step in the second functional, once it is predicted to gain under 4 meV more in the first or 8 meV in the second, and that gain is counted. One that runs out of steps may have up to 50 meV left. The size correction (after Kumagai and Oba) uses a static permittivity of 8.5 to 8.6 by axis. Of three sites it is on the one that is lowest at a charge of +1, by 0.01 and 0.02 eV in PBEsol. Its other charges were started only there, and on another site its levels may differ. Of the four sites that Zn has, only three were calculated.", "Aligned by the mean electrostatic potential, HSE06's valence-band top lies 0.46 eV below r²SCAN's, and its conduction-band bottom 0.20 eV above r²SCAN's, whose gap is 2.72 eV with the supercell's settings. Unless it is said below, a deep level stays put while those edges move, so its depth changes by that edge's shift.", "It isn't known whether the defect can turn negative.", "At a charge of +1, it has 4 S at 2.46 Å, where Zn had 4 S at 2.34 Å. At a charge of 0 the defect has the localised electron. 40% of its orbital is on one In, with 49% in all on four S nearby. The In's 4 bonds to S, of 2.46 Å, lengthen by 0.16 Å.", "At a charge of −1 it or the atoms near it can rearrange, but the best such structure that was found misses being stable by 0.01 eV where it comes nearest: it has 4 S at 2.69 to 2.99 Å and 2 Zn at 3.07 to 3.13 Å, where Zn had 4 S at 2.34 Å, and lies 0.9 Å off the site.", "The following capture's numbers are only for information, and aren't settled, since the energy of one of its two charges isn't. At a charge of 0 the defect can capture a hole from the valence-band top, which frees 2.76 eV. The atoms then move, by 2.5 amu^½ Å in mass-weighted distance, and give 0.69 eV to phonons, so the emission peaks at 2.06 eV. Of that relaxation, 0.05 eV is the correction for the cell's size, mostly for the ions' polarisation beyond it. The motion and its forces are only those within the cell. By the forces that set off that motion, the phonons' mean energy is 34 meV, and so the Huang–Rhys factor is 20. That makes the band 0.36 eV wide at half its height in the cold, and 0.48 eV at 300 K. The two states' parabolas cross 1.5 eV up, which is the classical barrier to capture without light. Any error in HSE06's gap passes into these energies.", "At a charge of 0 the electron is loosely trapped. In our tests such ones came out up to 1.1 eV deeper than in HSE06, so that charge's energy and levels aren't settled.", "These numbers aren't settled, and are only for information. With the Fermi level at the valence-band top, the formation energy came out at 1.24 eV at a charge of 0. A localised carrier's energy is from an orbital of the distorted cell without it, and moves with its band edge from r²SCAN to HSE06. Counted from the valence-band top, the runs put the level (+1/0) at 2.76 eV.", "With the Fermi level less than 1.52 eV above the valence-band top its energy is below zero, so it would form until it had pushed the Fermi level back.", "Only the nearest neighbours are listed, so longer bonds may be left out. HSE06 often makes so wide a gap too narrow, by a few tenths of an eV or, in the widest, by over 2 eV, so levels may lie further from one edge or both than is given, and one just inside the true gap may be missed. The edges' error also passes into the formation energies of charged states, and of those with a shallow or localised carrier.", "Another form of this crystal is 1 meV per atom lower, so this one may be unstable to a distortion that this supercell can't hold."]}, "run_times": {"this_property": ["Our DFT code, r²SCAN single point (16 atoms, 36 k-points): 8 s on 4 vCPUs (Intel Xeon 6975P-C).", "Our DFT code, HSE06 single point (16 atoms, 36 k-points): 28 s on 16 vCPUs (AMD EPYC).", "Our DFT code, r²SCAN single point with band energies (16 atoms, 128 k-points, bands at 4 k-points): 19 s on 4 vCPUs (Intel Xeon 6975P-C).", "Our DFT code, r²SCAN DFPT Γ-point phonons, permittivity and Born charges with their ground state (16 atoms, 98 k-points, further k-points of its own for the field's response): 97 s on 16 vCPUs (AMD EPYC).", "pydefect, finite-size charge corrections, 16 runs: 2 to 5 s each on 4 vCPUs, summing to 50 s.", "Its runs, timed or not, include those on the perfect crystal, and any on an element, but not those behind its hull of competing phases."]}}